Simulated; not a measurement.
{"formula": "Cu2CdSiTe2Se2", "space_group": "Fmm2", "property": "Bader charges", "method": {"name": "r²SCAN+rVV10, with Bader's analysis of the density", "program": "our DFT code", "known_error": "In our tests on over 100 crystals, our DFT code's and VASP's mean charges of an element differed by 0.01 e in the median, and by about 0.3 e at most, in perchlorates, where our DFT code's match a calculation with all the electrons."}, "notes": ["A Bader charge is not an oxidation state: in a salt it's usually smaller, and in an alloy it also counts how the atoms share the space.", "Our own script averages the atoms' charges, and gives any maximum of the density on a bond between two like atoms of a non-metal or metalloid to those atoms.", "The values leave out spin–orbit coupling.", "The remaining notes are on the crystal's structure and ground state.", "r²SCAN+rVV10 puts Cu's and Ag's filled d levels too high, so such a compound's gap is typically 0.6 to 1.1 eV too narrow, and can close."], "values": {"mean_charges_e": {"Cu": 0.31, "Cd": 0.7, "Si": 1.44, "Te": -0.47, "Se": -0.91}, "mean_basin_volumes_Å3": {"Cu": 16.0, "Cd": 22.4, "Si": 13.1, "Te": 35.4, "Se": 29.8}}, "structure": {"cell": {"a": 8.347, "b": 8.419, "c": 11.27}, "sites": [["Cu", "8b", 0.25, 0.25, 0], ["Cd", "4a", 0, 0, 0.2271], ["Si", "4a", 0, 0, 0.7296], ["Te", "8c", 0, 0.2308, 0.8715], ["Se", "8d", 0.2215, 0, 0.6047]], "relaxed_in": "r²SCAN+rVV10", "starting_structure": "a calculated one from the Open Quantum Materials Database"}, "ground_state": {"method": "r²SCAN+rVV10", "program": "our DFT code", "energy_above_hull_meV_per_atom": 31, "magnetic_order": "none"}, "run_times": {"this_property": ["Our DFT code, r²SCAN+rVV10 single point with Bader charges (8 atoms, 200 k-points): 27 s on 4 vCPUs (AMD EPYC)."]}}